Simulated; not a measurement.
{"formula": "Sr3(PO4)2", "space_group": "R-3m", "property": "the elastic constants, and the bulk, shear and Young's moduli", "method": {"name": "small strains, starting from the crystal as relaxed in PBE", "program": "our DFT code", "run_in": "PBE", "as_run": ["Our DFT code strained the relaxed crystal, in PBE."], "in_general": "The cell is strained slightly along each independent direction, its atoms are relaxed, and the elastic constants are read from the stresses, in the ground state's own method and magnetic order. The moduli are Hill's means for a dense polycrystal at 0 K. They say how a perfect crystal gives at first, and nothing of when it yields or breaks. Our DFT code, VASP or ABINIT gives the forces and stresses, and our own scripts fit the constants to them. Outside our DFT code they also relax the atoms, and they correct VASP's stress for its cutoff."}, "notes": ["Our DFT code strained the relaxed crystal, in PBE."], "structure": {"cell": {"a": 5.457, "c": 20.023}, "sites": [["Sr", "3a", 0, 0, 0], ["Sr", "6c", 0, 0, 0.2077], ["P", "6c", 0, 0, 0.4065], ["O", "6c", 0, 0, 0.3293], ["O", "18h", 0.1559, 0.8441, 0.5672]], "relaxed_in": "PBE", "starting_structure": "a measured one from the Crystallography Open Database"}, "values": {"bulk_modulus_in_GPa": 81, "shear_modulus_in_GPa": 37, "Young's_modulus_in_GPa": 96}, "notes_on_the_results": {"notes": ["Elastic constants in GPa (atoms relaxed under strains of about 1%, x along a and y in the plane of a and b): C₁₁ = 133, C₁₂ = 60.7, C₁₃ = 45.0, C₃₃ = 163, C₄₄ = 34.4, C₁₄ = −11.7.", "A polycrystal, by Hill's mean: bulk modulus 81.0 GPa, shear modulus 36.9 GPa, Young's modulus 96.1 GPa, Poisson's ratio 0.30."]}, "run_times": {"this_calculation": ["Our DFT code, PBE relaxation in a fixed cell for the elastic constants, 4 runs (13 atoms, 128 k-points): from 6 s to 12 s (both of those: 5 steps) on 16 vCPUs, summing to 36 s.", "Our DFT code, PBE relaxation in a fixed cell for the elastic constants (13 atoms, 128 k-points, 1 step): 6 s on 4 vCPUs (AMD EPYC).", "Together these used 10 vCPU-minutes."]}}